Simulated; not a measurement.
{"material": "amorphous SiO₂/largely crystalline HfO₂ with an oxide layer of 75% Ca and 25% Ra", "family": "dipole layers between amorphous silica and largely crystalline hafnia", "design": {"dopant": "Ca", "codopant": "Ra", "share": 25}, "added_cations_1e14_per_cm2": {"Ca": 5.44, "Ra": 1.81}, "method": "Learned potentials made this structure. NEP89 quenched the two films, and PET-MAD relaxed them, and then, with every mass set to 25 u, melted the middle of the stack at 5000 K, held it at 3200 K for 4.5 ps, cooled it to 1400 K in 9 ps and then to 100 K, and relaxed it. r²SCAN at 500 eV (PAW, Γ point, dipole correction) then relaxed it for up to 12 steps, towards 0.12 eV/Å. Atoms tagged 0 stayed where the potentials put them, and those tagged 2 moved as one body. The undoped stacks' and crystalline oxides' values were calculated beforehand in the DFT code, with the same PAW files. A threshold shift is the vacuum step of a blank, which is the same stack with a layer of HfO₂, less this stack's.", "check_against_measurements": "This method missed its check: for six elements, differences between mean shifts were 0.32 V off, where 0.25 was allowed and predicting no change gives 0.44. That supports a large change's direction, and not its size. The other quantities are unchecked. No measured shift was compared for Ca. No measured shift was compared for Ra.", "limits": "There is no silicon channel, gate metal or fixed charge, and the layer was put at the interface by hand. The potentials have no explicit long-range electrostatics. PET-MAD's energies favour large dipoles more than r²SCAN's do, so it probably exaggerates differences between layers. The slab's free faces can set its gap. The melt's height is fixed by an assumed volume for each oxide, which the added thickness mostly repeats.", "note": "This is one small glass. Its step scatters from glass to glass by 0.6 to 1.2 V, depending on the layer, so only the mean of many is a prediction. A state's shares are as the DFT code divides it among the atoms, and another division would give other shares.", "zero_of_the_shifts": "The blank only adds HfO₂ to HfO₂, which should shift nothing, yet its vacuum step lies 0.26 ± 0.05 V from that of the stack with no layer, for an unknown cause. So the zero of these shifts is unsure by about that much, and those from the blank were mostly more negative than the measured ones.", "threshold_shift_of_all_cells_V": {"mean": -1.107, "standard_error": 0.083, "cells": 127, "mean_from_the_stack_with_no_layer": -0.846}, "r2SCAN": {"vacuum_step_hafnia_less_silica_eV": 0.229, "slab_gap_eV": 3.54, "highest_filled_state_shares": {"O": 0.93, "Si": 0.0, "Hf": 0.02, "Ca": 0.04, "Ra": 0.0}, "lowest_empty_state_shares": {"O": 0.68, "Si": 0.28, "Hf": 0.0, "Ca": 0.02, "Ra": 0.0}, "threshold_shift_V": -2.232, "largest_force_left_eV_per_angstrom": 0.082, "dopants": {"Ca": {"effective_coordination_number": 4.86, "oxygen_bond_angstrom": 2.339, "share_of_its_oxygens_on_Si": 0.46, "share_of_its_oxygens_on_Hf": 0.62}, "Ra": {"effective_coordination_number": 6.45, "oxygen_bond_angstrom": 2.818, "share_of_its_oxygens_on_Si": 0.33, "share_of_its_oxygens_on_Hf": 0.75}}, "Si_O_Si_bridges": 44, "oxygens_on_one_Si": 8, "O_O_bonds": 0}, "structure_from_the_learned_potentials": {"cell_angstrom": [10.5, 10.5, 30.0], "elements": "O O Si O Si Si Si O O O O Si O O O O O O O Si O Si O Si O Si Si O O Si O Si O O O O O Si O O Si O Si Si O O Si O O O O Si Si O O O Si O Si O O O O O O O O Si O Si Si O Hf O O Hf O Hf O O Hf O Hf O O O O O Hf Hf O O Hf O O O O Hf O O Hf O O O O O O O Hf Hf O O O O Hf O Hf O Hf Hf O O Hf Hf Hf O O Hf O O Hf O Hf O O O O Hf O Hf O O O O O O O O Ca O Ca Ca Ca Ca O Ra Ca O O Ra", "tags": "0111000110110110100101010110110110111100010001011111101100011000100111012211111112222121122112112121121111221221212222211222112122222111221121211111111111111111", "positions_angstrom": [[1.367, 3.552, 9.441], [1.588, 5.081, 11.579], [6.826, 4.972, 9.942], [3.252, 3.346, 14.513], [2.68, 0.043, 7.646], [1.785, 3.06, 7.945], [7.221, 2.867, 6.33], [1.603, 0.021, 17.127], [8.825, 8.948, 11.419], [1.906, 1.447, 7.878], [6.392, 10.279, 11.711], [3.964, 8.045, 12.666], [5.672, 4.278, 9.033], [2.557, 7.288, 13.063], [4.996, 6.859, 13.159], [3.459, 10.0, 8.992], [2.628, 8.289, 15.988], [0.466, 3.497, 7.02], [2.461, 7.602, 8.972], [2.644, 9.919, 15.997], [6.526, 1.433, 5.928], [9.811, 5.316, 14.506], [8.234, 2.994, 7.682], [7.782, 10.133, 10.892], [9.153, 5.465, 6.952], [5.458, 5.47, 12.437], [9.49, 1.835, 12.263], [6.089, 9.77, 7.163], [8.746, 0.935, 11.143], [5.544, 0.193, 13.069], [8.081, 5.749, 9.27], [10.478, 8.844, 11.243], [4.456, 9.446, 13.298], [5.876, 3.805, 6.543], [1.943, 0.047, 14.592], [0.306, 7.31, 11.677], [5.999, 5.939, 10.979], [1.418, 3.529, 11.083], [10.291, 7.312, 8.265], [7.688, 7.738, 7.74], [4.943, 3.433, 7.853], [10.126, 1.098, 13.599], [8.811, 6.591, 8.073], [9.366, 3.856, 6.8], [3.839, 0.305, 6.498], [3.849, 8.288, 11.096], [5.399, 0.698, 6.895], [2.537, 2.653, 11.882], [10.497, 2.87, 11.566], [9.14, 5.186, 12.98], [0.839, 5.784, 13.998], [1.298, 6.358, 12.528], [7.938, 4.203, 12.545], [5.242, 8.067, 8.952], [7.593, 3.967, 10.983], [0.076, 3.996, 18.709], [3.756, 8.474, 9.524], [8.5, 3.417, 5.41], [6.584, 8.789, 8.33], [4.732, 1.614, 12.955], [9.178, 6.527, 15.353], [1.533, 9.385, 7.349], [3.312, 3.668, 7.643], [7.314, 9.8, 9.379], [6.701, 0.176, 14.197], [0.505, 9.265, 9.742], [5.182, 1.82, 8.085], [0.53, 10.191, 13.858], [8.3, 2.689, 13.031], [3.714, 2.93, 13.024], [1.046, 8.33, 8.528], [0.775, 9.79, 12.284], [8.418, 9.669, 23.055], [4.92, 0.604, 24.583], [4.869, 4.254, 20.907], [1.293, 0.033, 19.185], [1.324, 9.417, 20.894], [6.547, 2.984, 20.473], [4.884, 1.711, 20.929], [6.2, 4.012, 18.763], [10.34, 2.959, 20.383], [10.166, 5.537, 22.774], [1.414, 4.418, 23.059], [3.168, 0.281, 22.771], [3.166, 5.528, 22.765], [3.204, 9.632, 19.135], [10.168, 0.286, 22.763], [8.445, 3.718, 20.803], [10.076, 7.894, 20.371], [6.668, 7.004, 24.156], [1.416, 0.603, 24.584], [4.664, 5.546, 16.945], [4.807, 5.55, 19.121], [1.413, 3.045, 24.534], [6.213, 9.72, 18.304], [4.858, 6.882, 20.761], [4.913, 3.046, 24.538], [8.403, 0.026, 18.804], [3.166, 3.002, 22.577], [6.32, 6.935, 18.709], [4.933, 0.331, 19.457], [8.415, 5.857, 24.59], [3.196, 6.891, 18.802], [1.452, 4.188, 20.905], [1.475, 5.599, 16.902], [8.255, 9.408, 20.632], [10.166, 8.26, 22.577], [6.667, 8.258, 22.573], [6.683, 7.88, 20.477], [10.168, 7.007, 24.162], [4.917, 5.855, 24.579], [3.129, 4.251, 18.868], [10.168, 3.01, 22.576], [9.882, 1.336, 19.173], [3.168, 7.002, 24.152], [3.167, 8.254, 22.569], [10.169, 1.753, 24.157], [6.669, 0.285, 22.766], [6.668, 1.751, 24.161], [3.24, 2.886, 20.389], [8.297, 0.128, 16.808], [8.418, 0.603, 24.583], [1.417, 9.668, 23.055], [3.168, 1.751, 24.162], [1.46, 5.578, 18.972], [1.58, 1.677, 20.322], [8.417, 8.298, 24.529], [3.15, 8.06, 20.484], [4.916, 8.296, 24.527], [8.419, 3.045, 24.531], [4.917, 4.413, 23.058], [6.668, 5.533, 22.767], [8.418, 4.42, 23.061], [10.174, 9.291, 18.792], [6.411, 1.97, 16.244], [8.374, 6.827, 20.6], [1.419, 8.297, 24.528], [4.918, 9.667, 23.055], [5.03, 9.405, 20.925], [6.26, 10.428, 16.286], [1.419, 5.856, 24.585], [10.167, 9.143, 14.679], [6.662, 3.006, 22.58], [1.398, 6.909, 20.613], [3.796, 1.784, 18.627], [4.377, 4.297, 12.351], [6.665, 4.834, 13.329], [6.98, 1.319, 19.488], [0.39, 7.837, 16.637], [4.176, 10.403, 16.235], [3.035, 5.972, 15.417], [4.86, 3.223, 17.007], [4.81, 7.893, 17.18], [8.051, 8.312, 14.392], [9.706, 3.902, 15.285], [8.295, 5.345, 17.776], [8.32, 1.912, 15.245], [6.454, 8.484, 15.797], [10.296, 6.778, 18.639], [1.386, 2.922, 16.493]]}, "structure_after_r2SCAN": {"cell_angstrom": [10.5, 10.5, 30.0], "elements": "O O Si O Si Si Si O O O O Si O O O O O O O Si O Si O Si O Si Si O O Si O Si O O O O O Si O O Si O Si Si O O Si O O O O Si Si O O O Si O Si O O O O O O O O Si O Si Si O Hf O O Hf O Hf O O Hf O Hf O O O O O Hf Hf O O Hf O O O O Hf O O Hf O O O O O O O Hf Hf O O O O Hf O Hf O Hf Hf O O Hf Hf Hf O O Hf O O Hf O Hf O O O O Hf O Hf O O O O O O O O Ca O Ca Ca Ca Ca O Ra Ca O O Ra", "tags": "0111000110110110100101010110110110111100010001011111101100011000100111012211111112222121122112112121121111221221212222211222112122222111221121211111111111111111", "positions_angstrom": [[1.367, 3.552, 9.441], [1.507, 5.109, 11.534], [6.805, 4.997, 9.944], [3.204, 3.356, 14.483], [2.68, 0.043, 7.646], [1.785, 3.06, 7.945], [7.221, 2.867, 6.33], [1.304, 0.047, 16.956], [8.77, 8.99, 11.411], [1.906, 1.447, 7.878], [6.297, 10.306, 11.624], [3.884, 8.065, 12.656], [5.672, 4.278, 9.033], [2.468, 7.299, 12.996], [4.925, 6.885, 13.112], [3.459, 10.0, 8.992], [2.4, 8.335, 15.84], [0.466, 3.497, 7.02], [2.461, 7.602, 8.972], [2.421, 9.956, 15.905], [6.526, 1.433, 5.928], [9.635, 5.391, 14.429], [8.234, 2.994, 7.682], [7.728, 10.169, 10.888], [9.153, 5.465, 6.952], [5.37, 5.487, 12.411], [9.398, 1.89, 12.213], [6.089, 9.77, 7.163], [8.676, 0.979, 11.084], [5.447, 0.23, 12.978], [8.081, 5.749, 9.27], [10.418, 8.873, 11.223], [4.353, 9.496, 13.235], [5.876, 3.805, 6.543], [1.834, 0.132, 14.481], [0.222, 7.331, 11.606], [5.964, 5.961, 10.961], [1.345, 3.554, 11.08], [10.291, 7.312, 8.265], [7.688, 7.738, 7.74], [4.943, 3.433, 7.853], [10.025, 1.143, 13.524], [8.811, 6.591, 8.073], [9.366, 3.856, 6.8], [3.839, 0.305, 6.498], [3.824, 8.292, 11.08], [5.399, 0.698, 6.895], [2.44, 2.669, 11.878], [10.401, 2.922, 11.505], [9.017, 5.25, 12.872], [0.678, 5.83, 13.921], [1.195, 6.383, 12.475], [7.845, 4.222, 12.513], [5.242, 8.067, 8.952], [7.529, 3.959, 10.948], [-0.244, 3.995, 18.485], [3.756, 8.474, 9.524], [8.5, 3.417, 5.41], [6.584, 8.789, 8.33], [4.655, 1.653, 12.852], [8.986, 6.626, 15.211], [1.533, 9.385, 7.349], [3.312, 3.668, 7.643], [7.314, 9.8, 9.379], [6.618, 0.215, 14.079], [0.505, 9.265, 9.742], [5.182, 1.82, 8.085], [0.427, 10.25, 13.777], [8.195, 2.707, 12.976], [3.637, 2.958, 12.991], [1.046, 8.33, 8.528], [0.721, 9.843, 12.215], [8.059, 9.695, 22.823], [4.561, 0.631, 24.351], [4.513, 4.277, 20.678], [0.95, 0.067, 19.009], [0.964, 9.44, 20.679], [6.202, 3.01, 20.238], [4.526, 1.726, 20.682], [5.839, 4.012, 18.539], [9.994, 2.992, 20.16], [9.806, 5.563, 22.542], [1.054, 4.444, 22.827], [2.809, 0.307, 22.539], [2.807, 5.555, 22.533], [2.854, 9.66, 18.942], [9.809, 0.312, 22.531], [8.093, 3.742, 20.546], [9.744, 7.908, 20.169], [6.309, 7.031, 23.924], [1.057, 0.629, 24.352], [4.399, 5.58, 16.736], [4.474, 5.568, 18.905], [1.054, 3.071, 24.302], [5.958, 9.707, 18.146], [4.521, 6.904, 20.553], [4.554, 3.073, 24.306], [8.084, 0.034, 18.652], [2.806, 3.029, 22.345], [5.984, 6.946, 18.506], [4.585, 0.363, 19.219], [8.056, 5.883, 24.358], [2.864, 6.911, 18.583], [1.108, 4.22, 20.673], [1.138, 5.655, 16.713], [7.932, 9.446, 20.451], [9.807, 8.286, 22.345], [6.308, 8.284, 22.341], [6.331, 7.924, 20.247], [9.808, 7.033, 23.93], [4.558, 5.882, 24.347], [2.793, 4.265, 18.618], [9.809, 3.036, 22.344], [9.546, 1.351, 18.994], [2.809, 7.028, 23.92], [2.808, 8.28, 22.336], [9.81, 1.779, 23.925], [6.31, 0.312, 22.534], [6.309, 1.777, 23.929], [2.892, 2.917, 20.157], [8.046, 0.135, 16.639], [8.059, 0.63, 24.351], [1.058, 9.694, 22.823], [2.808, 1.778, 23.93], [1.119, 5.594, 18.77], [1.237, 1.712, 20.123], [8.057, 8.325, 24.297], [2.815, 8.073, 20.264], [4.557, 8.323, 24.295], [8.06, 3.071, 24.299], [4.558, 4.44, 22.826], [6.309, 5.559, 22.535], [8.058, 4.446, 22.829], [9.848, 9.313, 18.581], [6.14, 1.992, 16.033], [8.022, 6.877, 20.373], [1.06, 8.323, 24.296], [4.559, 9.694, 22.823], [4.686, 9.44, 20.688], [6.027, 10.454, 16.15], [1.06, 5.882, 24.353], [10.045, 9.192, 14.551], [6.303, 3.033, 22.348], [1.073, 6.929, 20.42], [3.415, 1.8, 18.39], [4.274, 4.33, 12.284], [6.555, 4.812, 13.298], [6.645, 1.349, 19.26], [0.144, 7.867, 16.522], [3.945, 10.431, 16.187], [2.745, 5.988, 15.325], [4.551, 3.25, 16.747], [4.573, 7.901, 16.974], [7.899, 8.433, 14.334], [9.448, 3.977, 15.168], [7.975, 5.358, 17.624], [8.117, 1.957, 15.193], [6.174, 8.548, 15.577], [9.983, 6.8, 18.46], [1.108, 2.884, 16.408]]}, "run_times": ["melt and quench of 2 cells with the learned potential PET-MAD, 64 runs (160 atoms): 3,443 to 6,582 s each on 4 vCPUs (AMD EPYC, Intel Xeon).", "r²SCAN relaxation, 127 runs (160 atoms): 231 to 2,718 s each on 16 vCPUs (AMD EPYC, Intel Xeon).", "HSE06 single point, 4 runs (160 atoms): 812 to 946 s each on 16 vCPUs (Intel Xeon)."]}